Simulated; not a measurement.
{"property": "core-level binding energies and their shifts (XPS)", "surface": "bare Co(0001)", "species": "Ru(C6H6)(chd) ((benzene)(1,3-cyclohexadiene)ruthenium), adsorbed whole. 2 of its C are each bonded to 2 Co of the surface; its Ru is bonded to 3 Co of the surface; 2 of its H are each bonded to 1 Co of the surface. Within the adsorbate 2 Ru–C bonds opened.", "structure_from": "r²SCAN+rVV10 in our DFT code relaxed it, after a search with a learned potential. It's a structure in which the adsorbate stays whole, but not the lowest.", "series": ["Core levels after adsorption of compounds of Ru on bare Co(0001), changing the ligands", "Core levels after adsorption of Ru(C6H6)(chd) on the close-packed faces of bare metals, changing the metal", "Core levels after adsorption of Ru(C6H6)(chd) on the metals, nitrides and oxides that meet in selective deposition, changing the surface"], "slab": "The slab was cut from the bulk crystal, with 4 atomic layers. The lowest 2 are held at the bulk's places. Here its cell has 64 Co, Ru, 12 C and 14 H in all, on 0.84 nm², which makes 1.19 of the added species per nm².", "definition": "A binding energy is the energy that takes one electron out of that atom's core shell, with the other electrons relaxed and the nuclei held, as in the main line of an X-ray photoelectron spectrum (XPS). It counts from the Fermi level. For a shift from a gas, the clean face's work function is added. A shift is this line less the other, so that a positive one is a higher binding energy. Its initial-state part is the change in the depth of the shell's Kohn–Sham level without a hole, and its final-state part is the rest, which is negative where the hole is better screened. Satellites, multiplets and vibrations are left out.", "method": "Plane-wave PAW DFT in VASP 6.6.1, in r²SCAN, RPBE and PBEsol, all on that one structure, with a cutoff of 450 eV, real-space projectors, Gaussian smearing of 0.15 eV, a shifted 3×3 mesh, and the Coulomb kernel cut off across the vacuum. The PAW files are Co, Ru, C and H. Each energy is the difference of two self-consistent total energies, with and without the hole (ΔSCF). The hole is spherical and has no spin, and the rest of the core is frozen. The runs are spin-polarised, with a free moment. The electron goes to the Fermi level. Our own classical correction, for a charge and its mirror image with the calculated dipole, takes out the repulsion of the hole's periodic images. Charges are Bader's, from critic2, and count the hole's own. They're only a rough guide to a shift, since a hole makes its atom's basin swell, and the border between two atoms of one element moves easily. So a species' gain of Bader electrons overstates what the hole draws from the slab, most of all where its atom is bonded to the surface. A bond here is a distance within about 0.4 Å of the sum of two covalent radii.", "scale": "The calculation gives only differences, so each functional is made to match one measured line of each element, which no shift depends on: Ru 3d5/2 at 280 eV from the Fermi level in ruthenium (as given by the X-Ray Data Booklet); C 1s at 290.84 eV in CH4 gas (as given by Wang and Chong, 2025); Co 2p3/2 at 778.06 eV from the Fermi level in CoTe₂ (as given by Shelke et al., 2025).", "known_errors": "Our lab check was on faces of metals, clean and with atoms or small molecules. r²SCAN missed 19 measured shifts of the substrate's own top atoms by 0.07 eV on average, or 20% of their mean size (RPBE by 0.06 eV and PBEsol by 0.06 eV), and by 0.1 at most, and had the right sign in 15 of the 15 of 0.2 eV or more. It missed 34 binding energies by 0.20 eV on average, or 0.05% (RPBE by 0.26 eV and PBEsol by 0.27 eV), and by 0.7 at most. In a change of those from one species or surface to another it missed by 0.29 eV, or 23% of the changes' mean size. That met our own marks. It had no case like this one, with such a species on this sort of substrate, so these values' errors may be larger. A transition metal's own line in a compound is less sure: r²SCAN missed 6 measured shifts of Ti, Cr, Fe and Co between gases by 0.45 eV on average, or 18% (HSE06 by 0.30 eV). The scale of Ru and Co is set in a metallic crystal, and carries over to other materials less well. On such scales r²SCAN's binding energies of gases were off from measurements by -0.1 to +0.1 eV for Sn, -1.2 to -0.3 eV for Ti, -1.1 to -0.3 eV for Cr, +0.3 to +0.4 eV for Fe and +0.2 to +0.9 eV for Co (at most 0.3%), and no other element was tested. A distance between such a line and another element's has that error too, and shifts between like compounds should be surer. On the molecules by which we chose the PAW files, r²SCAN's shifts differed on average from those of all-electron PySCF, whose whole core relaxes, by 0.34 eV for Ru (5%; 3 molecules; 0.07 eV in the final-state part alone), 0.05 eV for C (1%; 10 molecules; 0.03 eV in the final-state part alone) and 0.04 eV for Co (5%; 2 molecules; 0.17 eV in the final-state part alone). In tests on Al, Cu or Ru, a line moved by 0.02 eV on average and 0.07 at most with the holes twice as far apart, at the same coverage (6 holes, in PBEsol); by 0.01 eV on average and 0.02 at most with a finer k-mesh (6 holes, in PBEsol); by 0.04 eV on average and 0.14 at most with a cutoff of 600 eV and exact projectors (6 holes, in r²SCAN). At the top of a tall species the holes' distance moved one by 0.11 eV. No thicker slab of a metal was tested. No shift of a surface species from a free molecule was checked against measurements, and such a one also has the error of the face's vacuum level. The lines are for this coverage, and include the field of the species in the other cells. In three PBEsol tests outside metals, a quarter of the coverage moved a line by 0.14 to 0.37 eV, or 14 to 27% of the species' change to the vacuum level. A line also depends on its structure: bonds 0.02 Å shorter moved one molecule's Hf 4f by 0.22 eV.", "doubts_on_the_structure": ["It counts as whole, but has 2 Ru–C bonds stretched by over 18%, and so has gone part of the way to a reaction."], "substrate": {"about": "Its own lines are of a hole in a supercell of 36 atoms of the bulk crystal, at the slab's calculated lattice. The scales' crystals have lattices of their own, so even a pure metal's line can differ a little from the one that sets its scale.", "binding_energy_eV": {"Co 2p3/2": {"r²SCAN": 778.42, "RPBE": 778.29, "PBEsol": 778.35}}, "clean_face's_work_function_eV": {"r²SCAN": 5.01, "RPBE": 4.78, "PBEsol": 5.1}, "work_function_with_the_species_in_r²SCAN_eV": 3.31}, "lines": [{"line": "Ru 3d5/2", "atom": "Ru1", "which_is": "Ru in Ru(C6H6)(chd), bonded to 8 C, and to 3 Co of the surface", "atoms_like_it_with_itself": 1, "bond_lengths_ang": {"C": "2.15 to 2.44", "surface Co": [2.74, 2.74, 2.88]}, "height_over_the_clean_face's_outermost_heavy_atom_ang": 2.5, "binding_energy_eV": {"r²SCAN": 279.84, "RPBE": 279.9, "PBEsol": 279.87}, "shifts": [{"from": "free Ru(C6H6)(chd)'s Ru bonded to 10 C", "eV": {"r²SCAN": -0.49, "RPBE": -0.6, "PBEsol": -0.36}, "initial-state_part_in_r²SCAN_eV": 1.97, "final-state_part_in_r²SCAN_eV": -2.46}], "in_r²SCAN": {"bader_charge_without_and_with_the_hole_e": [0.47, 0.12], "species'_gain_of_bader_electrons_with_the_hole": 0.96, "correction_for_the_hole's_images_already_included_eV": -0.01}}, {"line": "C 1s", "atom": "C2", "which_is": "C in Ru(C6H6)(chd), bonded to H and 2 C, and to 2 Co of the surface", "atoms_like_it_with_itself": 2, "bond_lengths_ang": {"H": [1.15], "C": [1.46, 1.5], "surface Co": [2.03, 2.15]}, "height_over_the_clean_face's_outermost_heavy_atom_ang": 1.8, "binding_energy_eV": {"r²SCAN": 284.0, "RPBE": 284.13, "PBEsol": 284.26}, "shifts": [{"from": "free Ru(C6H6)(chd)'s C bonded to H, 2 C and Ru (the mean of 2 such atoms, at 289.70 eV in r²SCAN)", "eV": {"r²SCAN": -0.68, "RPBE": -0.75, "PBEsol": -0.49}, "initial-state_part_in_r²SCAN_eV": 2.04, "final-state_part_in_r²SCAN_eV": -2.72}], "in_r²SCAN": {"bader_charge_without_and_with_the_hole_e": [-0.28, -1.18], "species'_gain_of_bader_electrons_with_the_hole": 0.91, "correction_for_the_hole's_images_already_included_eV": 0.0}}, {"line": "C 1s", "atom": "C3", "which_is": "C in Ru(C6H6)(chd), bonded to H, 2 C and Ru", "atoms_like_it_with_itself": 2, "bond_lengths_ang": {"H": [1.09], "C": [1.5, 1.54], "Ru": [2.15]}, "height_over_the_clean_face's_outermost_heavy_atom_ang": 2.8, "binding_energy_eV": {"r²SCAN": 283.74, "RPBE": 283.86, "PBEsol": 283.96}, "shifts": [{"from": "free Ru(C6H6)(chd)'s C bonded to H, 2 C and Ru (the mean of 2 such atoms, at 289.13 eV in r²SCAN)", "eV": {"r²SCAN": -0.38, "RPBE": -0.5, "PBEsol": -0.3}, "initial-state_part_in_r²SCAN_eV": 1.73, "final-state_part_in_r²SCAN_eV": -2.11}], "in_r²SCAN": {"bader_charge_without_and_with_the_hole_e": [-0.12, -1.01], "species'_gain_of_bader_electrons_with_the_hole": 0.78, "correction_for_the_hole's_images_already_included_eV": -0.02}}, {"line": "C 1s", "atom": "C4", "which_is": "C in Ru(C6H6)(chd), bonded to H, 2 C and Ru", "atoms_like_it_with_itself": 6, "bond_lengths_ang": {"H": [1.08], "C": [1.42, 1.42], "Ru": [2.2]}, "height_over_the_clean_face's_outermost_heavy_atom_ang": 4.6, "doubt": "The hole draws much of an electron from the slab, although it lies over 4 Å above the surface. That state may be weak in a spectrum, whose main line would then lie higher.", "binding_energy_eV": {"r²SCAN": 285.01, "RPBE": 285.01, "PBEsol": 285.08}, "shifts": [{"from": "free Ru(C6H6)(chd)'s C bonded to H, 2 C and Ru (the mean of 6 such atoms, at 290.33 eV in r²SCAN, which lie from 290.23 to 290.40)", "eV": {"r²SCAN": -0.31, "RPBE": -0.44, "PBEsol": -0.22}, "initial-state_part_in_r²SCAN_eV": 1.68, "final-state_part_in_r²SCAN_eV": -1.99}], "in_r²SCAN": {"bader_charge_without_and_with_the_hole_e": [-0.04, -1.25], "species'_gain_of_bader_electrons_with_the_hole": 0.88, "range_of_the_like_atoms'_initial-state_shifts_from_this_one_eV": [-0.01, 0.19], "correction_for_the_hole's_images_already_included_eV": -0.05}}, {"line": "C 1s", "atom": "C5", "which_is": "C in Ru(C6H6)(chd), bonded to 2 H and 2 C", "atoms_like_it_with_itself": 2, "bond_lengths_ang": {"H": [1.09, 1.1], "C": [1.54, 1.55]}, "height_over_the_clean_face's_outermost_heavy_atom_ang": 4.1, "doubt": "With a hole in every cell the work function is under 2 eV, so the species probably draws too many electrons. In one such test, putting the holes twice as far apart cut those by 30%, and the line by 0.11 eV. The hole draws much of an electron from the slab, although it lies over 4 Å above the surface. That state may be weak in a spectrum, whose main line would then lie higher.", "binding_energy_eV": {"r²SCAN": 284.79, "RPBE": 284.83, "PBEsol": 284.85}, "shifts": [{"from": "free Ru(C6H6)(chd)'s C bonded to 2 H and 2 C", "eV": {"r²SCAN": 0.07, "RPBE": -0.1, "PBEsol": 0.1}, "initial-state_part_in_r²SCAN_eV": 1.81, "final-state_part_in_r²SCAN_eV": -1.74}], "in_r²SCAN": {"bader_charge_without_and_with_the_hole_e": [0.05, -1.03], "species'_gain_of_bader_electrons_with_the_hole": 0.78, "correction_for_the_hole's_images_already_included_eV": -0.09}}, {"line": "Co 2p3/2", "atom": "Co6", "which_is": "surface Co bonded to 9 Co, and to 2 C and Ru of the species", "atoms_like_it_with_itself": 1, "bond_lengths_ang": {"Co": "2.47 to 2.49", "species C": [2.03, 2.03], "species Ru": [2.88]}, "height_over_the_clean_face's_outermost_heavy_atom_ang": 0.1, "doubt": "The atom has a moment, so its measured line is split by the hole's spin, and this is only about the mean of those parts.", "binding_energy_eV": {"r²SCAN": 778.5, "RPBE": 778.38, "PBEsol": 778.42}, "shifts": [{"from": "the substrate's own line", "eV": {"r²SCAN": 0.08, "RPBE": 0.09, "PBEsol": 0.07}, "initial-state_part_in_r²SCAN_eV": -0.11, "final-state_part_in_r²SCAN_eV": 0.19}], "in_r²SCAN": {"bader_charge_without_and_with_the_hole_e": [0.12, 0.03], "moment_without_and_with_the_hole_muB": [1.4, 0.26], "correction_for_the_hole's_images_already_included_eV": 0.0}}, {"line": "Co 2p3/2", "atom": "Co7", "which_is": "surface Co bonded to H and 9 Co, and to C of the species", "atoms_like_it_with_itself": 2, "bond_lengths_ang": {"H": [1.81], "Co": "2.40 to 2.53", "species C": [2.15]}, "height_over_the_clean_face's_outermost_heavy_atom_ang": 0.0, "doubt": "The atom has a moment, so its measured line is split by the hole's spin, and this is only about the mean of those parts.", "binding_energy_eV": {"r²SCAN": 778.35, "RPBE": 778.19, "PBEsol": 778.24}, "shifts": [{"from": "the substrate's own line", "eV": {"r²SCAN": -0.07, "RPBE": -0.1, "PBEsol": -0.11}, "initial-state_part_in_r²SCAN_eV": -0.15, "final-state_part_in_r²SCAN_eV": 0.08}], "in_r²SCAN": {"bader_charge_without_and_with_the_hole_e": [0.07, -0.04], "moment_without_and_with_the_hole_muB": [1.72, 0.45], "correction_for_the_hole's_images_already_included_eV": 0.0}}, {"line": "Co 2p3/2", "atom": "Co8", "which_is": "surface Co bonded to 9 Co, and to Ru of the species", "atoms_like_it_with_itself": 2, "bond_lengths_ang": {"Co": "2.42 to 2.49", "species Ru": [2.74]}, "height_over_the_clean_face's_outermost_heavy_atom_ang": 0.1, "doubt": "The atom has a moment, so its measured line is split by the hole's spin, and this is only about the mean of those parts.", "binding_energy_eV": {"r²SCAN": 778.34, "RPBE": 778.16, "PBEsol": 778.21}, "shifts": [{"from": "the substrate's own line", "eV": {"r²SCAN": -0.08, "RPBE": -0.14, "PBEsol": -0.14}, "initial-state_part_in_r²SCAN_eV": -0.07, "final-state_part_in_r²SCAN_eV": -0.01}], "in_r²SCAN": {"bader_charge_without_and_with_the_hole_e": [-0.01, -0.11], "moment_without_and_with_the_hole_muB": [1.88, 0.52], "correction_for_the_hole's_images_already_included_eV": 0.0}}], "agreement_of_the_functionals": {"shifts_whose_sign_they_agree_on": 4, "shifts_whose_sign_they_disagree_on": 1, "other_shifts_within_0.1_eV_of_zero_in_one_or_more": 3, "their_mean_span": "0.16 eV, or 58% of the shifts' mean size"}, "clean_face's_top_atoms'_binding_energies_in_r²SCAN_eV": ["Co bonded to 9 Co, 0.0 Å deep: 778.28", "Co bonded to 12 Co, 1.9 Å deep: 778.47"], "structure": {"about": "In Å, with z along the outward normal. The atoms with lines are numbered, and the rest of the species and the slab's nearest atoms follow.", "cell_ang": [[9.853, 0.0, 0.0], [-4.927, 8.533, 0.0], [0.0, 0.0, 22.0]], "atoms": ["Ru1 0.00 0.00 0.00", "C2 1.97 -1.98 -0.72", "C3 0.90 -1.93 0.32", "C4 -0.49 0.29 2.13", "C5 2.42 -0.50 1.67", "Co6 1.47 -0.85 -2.33", "Co7 2.69 -3.02 -2.46", "Co8 0.24 1.29 -2.41", "C -1.09 2.06 0.55", "C -0.25 1.56 1.56", "C -1.48 -0.56 1.57", "C -2.33 -0.08 0.55", "C -2.11 1.22 0.05", "H -0.97 3.06 0.14", "H 0.56 2.18 1.94", "H 0.11 -0.06 2.95", "H -1.60 -1.57 1.95", "H -3.13 -0.70 0.15", "H -2.84 1.64 -0.66", "C 1.64 -1.84 1.67", "C 2.12 0.18 0.32", "C 2.70 -0.72 -0.72", "H 2.33 -2.70 1.77", "H 0.95 -1.91 2.51", "H 2.14 0.14 2.50", "H 3.50 -0.67 1.76", "H 2.48 1.22 0.27", "H 3.84 -0.85 -0.66", "H 2.65 -2.91 -0.65", "H 0.18 -2.75 0.28", "Co 3.96 -0.82 -2.46", "Co -2.22 1.28 -2.47", "Co 2.69 -4.39 -4.43", "Co 1.46 -2.26 -4.38", "Co 3.92 -2.27 -4.40", "Co 0.23 -0.14 -4.36", "Co 3.94 -5.11 -2.53", "Co 1.46 1.99 -4.40", "Co 1.45 -5.12 -2.53", "Co -1.00 1.99 -4.40", "Co 2.69 1.31 -2.46", "Co 1.47 3.42 -2.50", "Co -1.00 -0.86 -2.40", "Co 5.17 -2.99 -2.51", "Co 2.68 -0.14 -4.38", "Co 0.20 -2.99 -2.46", "Co 0.23 -7.23 -2.53", "Co -3.46 -0.87 -2.53", "Co 0.23 -4.39 -4.42", "Co 5.16 -4.40 -4.43", "Co -2.22 -0.14 -4.40", "Co -1.00 -2.26 -4.40"]}, "run_times": ["the ground state of a slab in VASP, in PBEsol and then RPBE and then r²SCAN (91 atoms): 9,447 s on 16 vCPUs (AMD EPYC).", "a core hole of a slab in VASP, in PBEsol and then RPBE and then r²SCAN, 8 runs (91 atoms): 4,559 to 12,318 s each on 16 vCPUs (AMD EPYC, Intel Xeon)."]}